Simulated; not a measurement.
{"formula": "CsNaCoBr4", "space_group": "P2_1/m", "property": "effective masses", "method": {"name": "r²SCAN+U+rVV10 without spin–orbit coupling or phonons, as the bare bands' conductivity masses, averaged over each edge's carriers at 300 K", "program": "The DFT code and BoltzTraP2 26.3.1"}, "notes": ["A carrier's mass is the harmonic mean over directions.", "The distance to the next band is the least at one k-point, among the states within 0.1 eV of the edge.", "The masses are averaged over magnetic domains.", "The moments are held in their order, which a real crystal may have lost at 300 K. Another order, even of nearly the same energy, can halve or double a heavy mass.", "Values are capped at 50 mₑ. A heavier mass is only rough, and the interpolation's noise can make it far too light.", "These masses can depend strongly on the U, and with the same U two codes differed by a quarter in one of our tests. Real carriers in such a crystal may hop as small polarons, which are left out.", "The remaining notes are on the crystal's structure and ground state.", "In our tests on five chlorides and bromides, the gap in r²SCAN with a U was up to 1.5 eV too narrow.", "r²SCAN+U+rVV10 can choose the wrong magnetic order, or give one to a crystal that really has none."], "caution": "Some of these results are doubtful; see the notes after them.", "structure": {"cell": {"a": 6.792, "b": 7.395, "c": 9.618, "beta": 109.51}, "sites": [["Cs", "2e", 0.2498, 0.25, 0.4368], ["Na", "2e", 0.2835, 0.25, 0.9511], ["Co", "2e", 0.7063, 0.25, 0.8232], ["Br", "2e", 0.8801, 0.25, 0.6409], ["Br", "2e", 0.9483, 0.25, 0.0687], ["Br", "4f", 0.4713, -0.0047, 0.7854]], "relaxed_in": "r²SCAN+U+rVV10 (U = 2.3 eV on Co)", "starting_structure": "a calculated one from the Alexandria database"}, "values": {"electron_mass_mₑ": 44, "electron_masses_by_direction_mₑ": {"along c": 16, "along b": "over 50", "normal to the bc plane": "over 50"}, "electron_density_of_states_mass_mₑ": 13, "effective_density_of_conduction_states_at_300_K_per_cm3": 1.2e+21, "distance_to_the_next_conduction_band_of_its_spin_eV": 0.01, "hole_mass_mₑ": 6.3, "hole_masses_by_direction_mₑ": {"along b": 3.2, "at 3° from a": 7.4, "at 3° from the normal to the ab plane": 42}, "hole_density_of_states_mass_mₑ": 6.2, "effective_density_of_valence_states_at_300_K_per_cm3": 3.9e+20, "distance_to_the_next_valence_band_of_its_spin_eV": 0.01}, "ground_state": {"method": "r²SCAN+U+rVV10", "program": "dft", "energy_above_hull_meV_per_atom": 36, "magnetic_order": "antiferromagnetic"}, "notes_on_the_results": {"notes": ["Electrons: 15.9 mₑ along c, 310 along b and 430 normal to the bc plane, with a harmonic mean of 43.8. Their density-of-states mass, with all bands and valleys, is 13.2 mₑ. At the edge's own wavevector, the next band of its spin lies 0.08 eV higher. Among the states within 0.1 eV of the edge, that vertical distance falls to about 0.01 eV.", "The magnetic cell is twice as large as the crystal's primitive cell. That folds the bands, so the next band can be the same one, brought from another wavevector."], "on_the_method": {"known_error": "We have no test on magnets or on bands as narrow as its electrons' and holes', whose masses depend strongly on the functional and the U, and whose real carriers often hop as small polarons."}}, "run_times": {"this_property": ["r²SCAN+U+rVV10 single point with band energies, 7 runs (28 atoms, 48 k-points, spin-polarised): from 98 s (bands at 31 k-points) to 7.1 min (bands at 160 k-points) on 16 vCPUs, summing to 25 min.", "BoltzTraP2, band interpolation and Boltzmann transport (28 atoms, 32 bands, 291 irreducible k-points): 8 s on 4 vCPUs (Intel Xeon).", "Together these used 6.6 vCPU-hours."]}}